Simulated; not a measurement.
{"formula": "CaAl6", "space_group": "P4/nbm", "property": "optical response and colour of a metal", "method": {"name": "r²SCAN", "program": "dft", "known_error": "In our tests on 21 metals, its reflectance near 633 nm missed the measured one by 4 percentage points in the median, but by 19 to 28 in copper, TiN and AuAl₂, and in an earlier test by 38 in VN."}, "notes": ["The spectrum is that of independent particles, without local fields or spin–orbit coupling. The free electrons' damping isn't calculated, but taken as 0.1 eV. The transitions between bands are smeared by 0.1 eV, and their lifetimes, which would smooth peaks and dips, are left out.", "A reflectance is a flat surface's at normal incidence, and the colour is that of its mirror reflection in daylight. They and ε are means over polarisations. The film is free-standing and has that mean ε, and the sunlight is AM1.5G. The sphere is far smaller than the wavelength, and a value for a range is a mean over photon energy. The dip is the lowest clear local minimum from 390 to 750 nm, and its place is only rough.", "The lowest plasmon is taken as the first energy at which ε₁ rises through zero with an ε₂ under 2, or under 5 if that zero is sharp. The strongest peak of energy loss can lie far higher. Over 8 eV ε₁ often grazes zero, so the plasmon can be many eV wide, and another zero could have counted. Its energy hasn't been tested against measurement."], "values": {"unscreened_plasma_energy_of_free_electrons_eV": 5.07, "least_unscreened_plasma_energy_over_polarisations_eV": 3.07, "polarisation_of_plasmon_and_onset": "across c", "lowest_plasmon_eV": 13.97, "interband_onset_eV": null, "reflectance_percent": {"450 nm": 75, "550 nm": 68, "633 nm": 64, "650 nm": 64}, "permittivity_at_633_nm": {"ε1": -3.3, "ε2": 34}, "dip_in_reflectance": {"wavelength_nm": 710, "reflectance_percent": 62}, "interband_ε2": {"0.5 eV": 111, "0.75 eV": 59, "1 eV": 42, "1.25 eV": 38, "1.5 eV": 26, "2 eV": 33, "3 eV": 17, "5 eV": 3.0}, "plasmonic_quality_−ε1/ε2_at_633_nm": 0.1, "colour_CIELAB": {"L*": 86, "a*": -1, "b*": -5, "C*": 6}, "sunlight_absorbed_by_an_opaque_piece_percent": 29, "daylight_through_a_10_nm_film_percent": 11, "width_of_hyperbolic_range_eV": 0.0, "absorption_of_a_small_sphere_in_water_um2_per_um3": {"400 to 700 nm": 7.2, "700 to 1350 nm": 3.2}, "mean_interband_ε2_from_800_to_2500_nm": 48}, "structure": {"origin_choice": 2, "cell": {"a": 5.901, "c": 8}, "sites": [["Ca", "2c", 0.75, 0.25, 0], ["Al", "4g", 0.25, 0.25, 0.1625], ["Al", "8m", 0.0735, 0.9265, 0.3569]], "relaxed_in": "r²SCAN", "starting_structure": "a calculated one from the Alexandria database"}, "ground_state": {"method": "r²SCAN", "program": "dft", "energy_above_hull_meV_per_atom": 77, "magnetic_order": "none"}, "notes_on_the_results": {"notes": ["The free electrons' plasma energy is 5.07 eV (5.8 across c and 3.1 along c). The plasmon is given for light polarised across c, where the crystal conducts best. With the transitions between bands, the lowest plasmon lies at 13.97 eV, where that polarisation's ε₁ rises through zero and ε₂, with the free electrons' part, is 0.07.", "Up to 8 eV, the mean ε₂ of the transitions between bands has a local peak of 37 at 2.3 eV. For light polarised across c, the ε₂ of the transitions between bands is already over 1 at 0.3 eV, the lowest energy that is looked at, so no onset is given. A clear window, in which it stays under 1 just above the plasmon, is looked for only where the plasmon lies under 5 eV.", "At 633 nm, by axis, ε is −9.4 + 35i across c and 8.8 + 33i along c. Depending on the polarisation, it reflects 67% across c and 58% along c, a contrast of 9 points.", "The absorption of a small sphere of it in water has no strong, clear peak between 0.5 and 5 eV, but rises to 72 μm² per μm³ by 5 eV. The sphere's plasmon needs ε₁ near −3.5 and a small ε₂.", "From 0.62 eV to 2.41 eV, ε₁ is negative for one polarisation and positive for another. But to count as hyperbolic it has to be larger in size than ε₂ in both, and no such range is 0.05 eV wide. Within that stretch it comes nearest at 1.48 eV, where ε is −24 + 24i across c and 23 + 33i along c."]}, "run_times": {"this_property": ["r²SCAN single point with independent-particle optics (14 atoms, 216 k-points, 120 bands, k·p interpolation between the k-points): 69 s on 4 vCPUs (AMD EPYC)."]}}